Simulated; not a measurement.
{"formula": "HfMoGa2", "space_group": "Pnma", "property": "electric field gradients and quadrupole couplings", "method": {"name": "r²SCAN", "program": "dft", "known_error": "In our tests on 74 crystals, 83 quadrupole couplings of various elements lay typically 10% from the measured ones, and within 25% four times in five, though small ones can be far off."}, "notes": ["The gradients are for atoms at rest. Vzz is the tensor's principal value of largest size. A coupling is the size of eQVzz/h, for the isotope's tabulated quadrupole moment Q (Stone, IAEA, INDC(NDS)-0833, 2021). A site's number counts its element's sites in the structure's order.", "Spin–orbit coupling is left out, which can move the gradients at and beside Hf. In our tests it moved some heavy elements' by next to nothing, and Bi's in Bi₂Se₃ by over half."], "caution": "Some of these results are doubtful; see the notes after them.", "values": {"sites": {"Hf": {"Vzz_1e21_V_per_m2": 17.6, "asymmetry": 0.77, "isotope": "177Hf", "quadrupole_coupling_size_MHz": 1432, "highest_NQR_line_MHz": 287}, "Mo": {"Vzz_1e21_V_per_m2": -6.36, "asymmetry": 0.62, "isotope": "95Mo", "quadrupole_coupling_size_MHz": 3.38, "highest_NQR_line_MHz": 0.953}, "Ga1": {"Vzz_1e21_V_per_m2": -4.14, "asymmetry": 0.13, "Vzz_axis": "towards a neighbouring Mo", "isotope": "69Ga", "quadrupole_coupling_size_MHz": 17.1, "highest_NQR_line_MHz": 8.57}, "Ga2": {"Vzz_1e21_V_per_m2": -3.31, "asymmetry": 0.66, "Vzz_axis": "at 66° to its shortest bond (to Ga)", "isotope": "69Ga", "quadrupole_coupling_size_MHz": 13.7, "highest_NQR_line_MHz": 7.31}}}, "structure": {"cell": {"a": 7.118, "b": 3.615, "c": 10.363}, "sites": [["Hf", "4c", 0.2363, 0.25, 0.1983], ["Mo", "4c", 0.4482, 0.25, 0.9078], ["Ga", "4c", 0.0619, 0.25, 0.8403], ["Ga", "4c", 0.2954, 0.25, 0.4842]], "relaxed_in": "r²SCAN", "starting_structure": "a calculated one from the Alexandria database"}, "ground_state": {"method": "r²SCAN", "program": "dft", "energy_above_hull_meV_per_atom": 68, "magnetic_order": "none"}, "notes_on_the_results": {"notes": ["By Löwdin's projections, Ga1's p orbital along the axis of Vzz holds 0.86 electrons, and the two across it 0.78 each on average; Ga2's p orbital along the axis of Vzz holds 0.83 electrons, and the two across it 0.75 each on average. These counts move charge from anions to cations, so they compare only between sites with like neighbours, and to about 0.03 electron. In our tests an imbalance of under 0.2 electron followed the gradient poorly.", "At Hf and Mo, a coarser mesh of k-points may change the gradient by up to a quarter, or by 0.04 × 10²¹ V/m² where it is small."]}, "run_times": {"this_property": ["r²SCAN single point with electric field gradients, 2 runs (16 atoms): 17 s (336 k-points) and 77 s (648 k-points) on 16 vCPUs (Intel Xeon).", "r²SCAN single point (16 atoms, 336 k-points): 45 s on 16 vCPUs (Intel Xeon).", "Together these used 37 vCPU-minutes."]}}